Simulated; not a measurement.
{"formula": "Tm2CdS4", "space_group": "Fd-3m", "property": "relaxed structure and ground state", "method": {"name": "r²SCAN0", "program": "our DFT code", "in_general": "The crystal is relaxed with density functional theory in our DFT code, a plane-wave PAW code, using r²SCAN0, a hybrid of r²SCAN with a quarter of exact exchange, with spin. DFT starts from a learned potential's guess (PET-MAD or PET-OMat) where that lies near the starting structure, and from the starting structure too where the guess goes far. A few collinear magnetic orders are tried wherever a moment survives, and the relaxation keeps the starting symmetry unless such an order lowers it. All this is at 0 K, for perfectly ordered crystals, without zero-point energy, spin–orbit coupling, a Hubbard U or long-range dispersion forces. Here r²SCAN relaxes each crystal first and searches its magnetic orders. r²SCAN0 then relaxes it again on a coarser k-mesh, and its energy is corrected to the usual mesh by the change that r²SCAN shows between the two. In HSE06, where we tested it, that leaves an error of about 2 meV per atom in an insulator, and up to 20 in a metal. Where both functionals give a crystal no moments and a gap of over 0.15 eV, and r²SCAN shows that the coarser mesh displaces its structure, that is corrected in the same way.", "caveats": ["Tm's empty 4f level may really lie below the conduction band, and narrow the gap.", "r²SCAN0 is meant for wide gaps. In our tests, those that it put under 5 eV were 0.8 eV too wide on average.", "Holding 4f in the core can leave false steps in formation energy against La and Lu, which keep it in the valence. We haven't measured them in r²SCAN0. A frozen 4f shell overstates the lanthanides' contraction. In our r²SCAN tests against measured cells, insulators' volumes were typically 2% too large with Pr or Nd and 1 to 2% too small with Dy to Tm, against 0.5% too large with Y, La or Lu.", "Our PAW files hold the 4f electrons of Tm in the core, as those of a trivalent ion, so its 4f moments and levels are left out unless a method treats that shell by name."]}, "notes": ["Tm is calculated as trivalent, with its 4f electrons held in the core, so their moment and levels are left out. Its PAW file is pslibrary's, regenerated by Quantum ESPRESSO 7.5's atomic code with an added f projector that was set by agreement with VASP."], "values": {"volume_Å3_per_atom": 24.37, "density_g_per_cm3": 5.63, "formation_energy_eV_per_atom": -2.063, "band_gap_eV": 3.11, "least_direct_gap_eV": 3.11, "magnetic_order_without_4f_moments": "none"}, "structure": {"origin_choice": 2, "cell": {"a": 11.092}, "sites": [["Tm", "16c", 0, 0, 0], ["Cd", "8b", 0.375, 0.375, 0.375], ["S", "32e", 0.2422, 0.2422, 0.2422]], "relaxed_in": "r²SCAN0", "starting_structure": "a calculated one from the Materials Project", "before_relaxation": {"space_group": "Fd-3m", "origin_choice": 2, "cell": {"a": 11.115}, "sites": [["Tm", "16c", 0, 0, 0], ["Cd", "8b", 0.375, 0.375, 0.375], ["S", "32e", 0.242, 0.242, 0.242]]}}, "notes_on_the_results": {"notes": ["Relaxed Tm₂CdS₄: space group Fd-3m, 14 atoms in the primitive cell, 24.37 Å³ per atom, 5.63 g/cm³", "Neighbours: Tm has 6 S at 2.69 Å [TmS₆ octahedron, angles 86 to 94°]. Cd has 4 S at 2.55 Å [CdS₄ tetrahedron]. S has 1 Cd at 2.55 Å and 3 Tm at 2.69 Å. The shortest Tm–Tm distance is 3.92 Å.", "Formation energy: −2.063 eV per atom, from hcp Tm (space group P6_3/mmc, with weak ferromagnetic 5d moments in r²SCAN0), hcp Cd (space group P6_3/mmc) and orthorhombic S₈ (space group Fddd).", "Holding 4f in the core can leave false steps in formation energy against La and Lu, which keep it in the valence. We haven't measured them in r²SCAN0. A frozen 4f shell overstates the lanthanides' contraction. In our r²SCAN tests against measured cells, insulators' volumes were typically 2% too large with Pr or Nd and 1 to 2% too small with Dy to Tm, against 0.5% too large with Y, La or Lu. Tm's empty 4f level may really lie below the conduction band, and narrow the gap.", "Magnetism: no moments. Tm's 4f moment is left out, since its 4f electrons are held in the core.", "r²SCAN had relaxed the crystal to 24.51 Å³ per atom.", "Band gap (r²SCAN0): 3.11 eV, direct, at Γ. On this structure r²SCAN's gap is 1.61 eV, and direct. r²SCAN0 is meant for wide gaps. In our tests, those that it put under 5 eV were 0.8 eV too wide on average."]}, "run_times": {"this_calculation": ["The learned potential PET-OMat, first guess at the structure, which DFT may not use (14 atoms): 7 s on 4 vCPUs (AMD EPYC).", "Our DFT code, r²SCAN single point, 4 runs (14 atoms): from 5 s (16 k-points) to 10 s (3×3×3 k-mesh, spin-polarised) on 4 vCPUs (AMD EPYC), summing to 29 s.", "Our DFT code, r²SCAN relaxation (14 atoms, 3×3×3 k-mesh, 5 steps): 10 s on 4 vCPUs (AMD EPYC).", "Our DFT code, r²SCAN0 relaxation (14 atoms, 16 k-points, 4 steps): 54 s on 16 vCPUs (AMD EPYC).", "Our DFT code, r²SCAN single point with band energies, 2 runs (14 atoms, 3×3×3 k-mesh): 7 s (bands at 2 k-points) and 8 s (bands at 20 k-points) on 4 vCPUs (AMD EPYC).", "Our DFT code, r²SCAN0 single point (14 atoms, 3×3×3 k-mesh): 37 s on 16 vCPUs (Intel Xeon).", "Together these used 28 vCPU-minutes."]}}